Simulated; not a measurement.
{"series": "On β-PbF₂(111), one Pb atom takes one Me₂amd after another", "what_changes": "their number", "about": "These values are gathered from the members' own records, and the series may have further members that aren't given here. A pair of members is compared in the methods that have both. The methods disagree on it if two put it in opposite orders, each by more than any stated margin, and it's otherwise too close to tell if one is within that margin. Signs are counted likewise. A percentage is null where the mean size is within the margin. Agreement between methods doesn't show that they're right.", "quantities": [{"quantity": "the energy to take up the last ligand from its acid, in eV", "methods_and_checks": ["A model of a step in thermal atomic layer etching. Materials and reagents are varied systematically, so this pair needn't be a known or workable etch. Each value is the energy of its equation's right side less the left, so a large positive one is a very unfavourable step. What isn't in square brackets is a gas. Each gas is the one written molecule, though some would condense or form dimers, as those of Al and Ga do strongly. Plane-wave PAW DFT, with no zero-point terms. Learned potentials proposed the structures, r²SCAN+rVV10 converged them, and any other method is a single point on those. RPBE has no dispersion term, so can put a state that dispersion binds, as it does a large adsorbed molecule, far too high. This sort missed our check against the temperatures at which chlorosilanes and TiCl₄ begin to etch fluoride powders, which tests only an order. Over 17 cases, the energy of an atom's whole removal from one flat face in r²SCAN+rVV10 put 28 of 38 like pairs (74%) in the measured order, where the mark was 75% and chance gives 50%. Those cases rest on seven slabs, and no other ligand or sort of surface was tested. With two or more ligands on the atom, one search alone can miss a far lower form. "], "members": [{"member": "1", "note": "[surface] + H(Me₂amd) → [Pb with 1 Me₂amd] + HF. With 1 Me₂amd, 1 of the surface's own F has gone to a new site, and that state's energy includes this, on which the methods can differ much. Me₂amd is N,N'-dimethylacetamidinate. With a first anionic ligand this site rebuilds locally, which in three cases gained only 0.1 to 0.2 eV in r²SCAN+rVV10. The other methods probably differ mostly over that, and not over the exchange. The vacancy rebuilds likewise. The whole face can rebuild to a lower form. Its own record lists a doubt.", "r²SCAN+rVV10": 0.69, "HSE06-D3(BJ)": 0.88, "rev-vdW-DF2": 1.24, "RPBE": 2.46, "ωB97M-V": 0.74}, {"member": "2", "note": "[Pb with 1 Me₂amd] + H(Me₂amd) → [Pb with 2 Me₂amd] + HF. With 1 Me₂amd, 1 of the surface's own F has gone to a new site, and that state's energy includes this, on which the methods can differ much. With 2 Me₂amd, 1 of the surface's own F has gone to a new site, and that state's energy includes this, on which the methods can differ much. Me₂amd is N,N'-dimethylacetamidinate. With a first anionic ligand this site rebuilds locally, which in three cases gained only 0.1 to 0.2 eV in r²SCAN+rVV10. The other methods probably differ mostly over that, and not over the exchange. The vacancy rebuilds likewise. The whole face can rebuild to a lower form. Its own record lists a doubt.", "r²SCAN+rVV10": 0.77, "HSE06-D3(BJ)": 0.57, "rev-vdW-DF2": 0.7, "RPBE": 1.52, "ωB97M-V": 0.72}], "agreement": {"margin": 0.03, "all methods but RPBE": {"on_each_member's_sign": {"agree": 2, "disagree": 0}, "on_each_pair's_order": {"agree": 0, "disagree": 1}}, "all methods": {"on_each_member's_sign": {"agree": 2, "disagree": 0}, "on_each_pair's_order": {"agree": 0, "disagree": 1}}, "HSE06-D3(BJ) against r²SCAN+rVV10": {"on_each_member's_sign": {"agree": 2, "disagree": 0}, "on_each_pair's_order": {"agree": 0, "disagree": 1}, "mean_difference": -0.005, "mean_absolute_difference_as_percent_of_the_mean_size": 26.7, "mean_absolute_difference_in_changes_between_members_as_percent_of_their_mean_size": 487.5}, "rev-vdW-DF2 against r²SCAN+rVV10": {"on_each_member's_sign": {"agree": 2, "disagree": 0}, "on_each_pair's_order": {"agree": 0, "disagree": 1}, "mean_difference": 0.24, "mean_absolute_difference_as_percent_of_the_mean_size": 42.5, "mean_absolute_difference_in_changes_between_members_as_percent_of_their_mean_size": 775.0}, "ωB97M-V against r²SCAN+rVV10": {"on_each_member's_sign": {"agree": 2, "disagree": 0}, "on_each_pair's_order": {"agree": 0, "disagree": 0, "too_close_to_tell": 1}, "mean_difference": 0.0, "mean_absolute_difference_as_percent_of_the_mean_size": 6.8, "mean_absolute_difference_in_changes_between_members_as_percent_of_their_mean_size": 125.0}, "RPBE against r²SCAN+rVV10": {"on_each_member's_sign": {"agree": 2, "disagree": 0}, "on_each_pair's_order": {"agree": 0, "disagree": 1}, "mean_difference": 1.26, "mean_absolute_difference_as_percent_of_the_mean_size": 172.6, "mean_absolute_difference_in_changes_between_members_as_percent_of_their_mean_size": 1275.0}}}, {"quantity": "the energy for the atom to leave with its ligands, in eV", "methods_and_checks": ["A model of a step in thermal atomic layer etching. Materials and reagents are varied systematically, so this pair needn't be a known or workable etch. Each value is the energy of its equation's right side less the left, so a large positive one is a very unfavourable step. What isn't in square brackets is a gas. Each gas is the one written molecule, though some would condense or form dimers, as those of Al and Ga do strongly. Plane-wave PAW DFT, with no zero-point terms. Learned potentials proposed the structures, r²SCAN+rVV10 converged them, and any other method is a single point on those. RPBE has no dispersion term, so can put a state that dispersion binds, as it does a large adsorbed molecule, far too high. This sort missed our check against the temperatures at which chlorosilanes and TiCl₄ begin to etch fluoride powders, which tests only an order. Over 17 cases, the energy of an atom's whole removal from one flat face in r²SCAN+rVV10 put 28 of 38 like pairs (74%) in the measured order, where the mark was 75% and chance gives 50%. Those cases rest on seven slabs, and no other ligand or sort of surface was tested. With two or more ligands on the atom, one search alone can miss a far lower form. "], "members": [{"member": "1", "note": "[Pb with 1 Me₂amd] → [vacancy] + PbF(Me₂amd). With 1 Me₂amd, 1 of the surface's own F has gone to a new site, and that state's energy includes this, on which the methods can differ much. With a first anionic ligand this site rebuilds locally, which in three cases gained only 0.1 to 0.2 eV in r²SCAN+rVV10. The other methods probably differ mostly over that, and not over the exchange. The vacancy rebuilds likewise. The whole face can rebuild to a lower form. Its own record lists a doubt.", "r²SCAN+rVV10": 2.21, "HSE06-D3(BJ)": 2.35, "rev-vdW-DF2": 2.18, "RPBE": 0.77, "ωB97M-V": 2.25}, {"member": "2", "note": "[Pb with 2 Me₂amd] → [vacancy] + Pb(Me₂amd)₂. With 2 Me₂amd, 1 of the surface's own F has gone to a new site, and that state's energy includes this, on which the methods can differ much. With a first anionic ligand this site rebuilds locally, which in three cases gained only 0.1 to 0.2 eV in r²SCAN+rVV10. The other methods probably differ mostly over that, and not over the exchange. The vacancy rebuilds likewise. The whole face can rebuild to a lower form. Its own record lists a doubt.", "r²SCAN+rVV10": 1.86, "HSE06-D3(BJ)": 2.13, "rev-vdW-DF2": 1.9, "RPBE": -0.07, "ωB97M-V": 1.95}], "agreement": {"margin": 0.03, "all methods but RPBE": {"on_each_member's_sign": {"agree": 2, "disagree": 0}, "on_each_pair's_order": {"agree": 1, "disagree": 0}}, "all methods": {"on_each_member's_sign": {"agree": 1, "disagree": 1}, "on_each_pair's_order": {"agree": 1, "disagree": 0}}, "HSE06-D3(BJ) against r²SCAN+rVV10": {"on_each_member's_sign": {"agree": 2, "disagree": 0}, "on_each_pair's_order": {"agree": 1, "disagree": 0}, "mean_difference": 0.205, "mean_absolute_difference_as_percent_of_the_mean_size": 10.1, "mean_absolute_difference_in_changes_between_members_as_percent_of_their_mean_size": 37.1}, "rev-vdW-DF2 against r²SCAN+rVV10": {"on_each_member's_sign": {"agree": 2, "disagree": 0}, "on_each_pair's_order": {"agree": 1, "disagree": 0}, "mean_difference": 0.005, "mean_absolute_difference_as_percent_of_the_mean_size": 1.7, "mean_absolute_difference_in_changes_between_members_as_percent_of_their_mean_size": 20.0}, "ωB97M-V against r²SCAN+rVV10": {"on_each_member's_sign": {"agree": 2, "disagree": 0}, "on_each_pair's_order": {"agree": 1, "disagree": 0}, "mean_difference": 0.065, "mean_absolute_difference_as_percent_of_the_mean_size": 3.2, "mean_absolute_difference_in_changes_between_members_as_percent_of_their_mean_size": 14.3}, "RPBE against r²SCAN+rVV10": {"on_each_member's_sign": {"agree": 1, "disagree": 1}, "on_each_pair's_order": {"agree": 1, "disagree": 0}, "mean_difference": -1.69, "mean_absolute_difference_as_percent_of_the_mean_size": 82.8, "mean_absolute_difference_in_changes_between_members_as_percent_of_their_mean_size": 140.0}}}, {"quantity": "the energy of the whole removal from this site, in eV", "methods_and_checks": ["A model of a step in thermal atomic layer etching. Materials and reagents are varied systematically, so this pair needn't be a known or workable etch. Each value is the energy of its equation's right side less the left, so a large positive one is a very unfavourable step. What isn't in square brackets is a gas. Each gas is the one written molecule, though some would condense or form dimers, as those of Al and Ga do strongly. Plane-wave PAW DFT, with no zero-point terms. Learned potentials proposed the structures, r²SCAN+rVV10 converged them, and any other method is a single point on those. RPBE has no dispersion term, so can put a state that dispersion binds, as it does a large adsorbed molecule, far too high. This sort missed our check against the temperatures at which chlorosilanes and TiCl₄ begin to etch fluoride powders, which tests only an order. Over 17 cases, the energy of an atom's whole removal from one flat face in r²SCAN+rVV10 put 28 of 38 like pairs (74%) in the measured order, where the mark was 75% and chance gives 50%. Those cases rest on seven slabs, and no other ligand or sort of surface was tested. With two or more ligands on the atom, one search alone can miss a far lower form. "], "members": [{"member": "1", "note": "[surface] + H(Me₂amd) → [vacancy] + PbF(Me₂amd) + HF. With a first anionic ligand this site rebuilds locally, which in three cases gained only 0.1 to 0.2 eV in r²SCAN+rVV10. The other methods probably differ mostly over that, and not over the exchange. The vacancy rebuilds likewise. The whole face can rebuild to a lower form. Its own record lists a doubt.", "r²SCAN+rVV10": 2.9, "HSE06-D3(BJ)": 3.22, "rev-vdW-DF2": 3.42, "RPBE": 3.23, "ωB97M-V": 2.99}, {"member": "2", "note": "[surface] + 2 H(Me₂amd) → [vacancy] + Pb(Me₂amd)₂ + 2 HF. With a first anionic ligand this site rebuilds locally, which in three cases gained only 0.1 to 0.2 eV in r²SCAN+rVV10. The other methods probably differ mostly over that, and not over the exchange. The vacancy rebuilds likewise. The whole face can rebuild to a lower form. Its own record lists a doubt.", "r²SCAN+rVV10": 3.32, "HSE06-D3(BJ)": 3.58, "rev-vdW-DF2": 3.83, "RPBE": 3.91, "ωB97M-V": 3.41}], "agreement": {"margin": 0.03, "all methods but RPBE": {"on_each_member's_sign": {"agree": 2, "disagree": 0}, "on_each_pair's_order": {"agree": 1, "disagree": 0}}, "all methods": {"on_each_member's_sign": {"agree": 2, "disagree": 0}, "on_each_pair's_order": {"agree": 1, "disagree": 0}}, "HSE06-D3(BJ) against r²SCAN+rVV10": {"on_each_member's_sign": {"agree": 2, "disagree": 0}, "on_each_pair's_order": {"agree": 1, "disagree": 0}, "mean_difference": 0.29, "mean_absolute_difference_as_percent_of_the_mean_size": 9.3, "mean_absolute_difference_in_changes_between_members_as_percent_of_their_mean_size": 14.3}, "rev-vdW-DF2 against r²SCAN+rVV10": {"on_each_member's_sign": {"agree": 2, "disagree": 0}, "on_each_pair's_order": {"agree": 1, "disagree": 0}, "mean_difference": 0.515, "mean_absolute_difference_as_percent_of_the_mean_size": 16.6, "mean_absolute_difference_in_changes_between_members_as_percent_of_their_mean_size": 2.4}, "ωB97M-V against r²SCAN+rVV10": {"on_each_member's_sign": {"agree": 2, "disagree": 0}, "on_each_pair's_order": {"agree": 1, "disagree": 0}, "mean_difference": 0.09, "mean_absolute_difference_as_percent_of_the_mean_size": 2.9, "mean_absolute_difference_in_changes_between_members_as_percent_of_their_mean_size": 0.0}, "RPBE against r²SCAN+rVV10": {"on_each_member's_sign": {"agree": 2, "disagree": 0}, "on_each_pair's_order": {"agree": 1, "disagree": 0}, "mean_difference": 0.46, "mean_absolute_difference_as_percent_of_the_mean_size": 14.8, "mean_absolute_difference_in_changes_between_members_as_percent_of_their_mean_size": 61.9}}}, {"quantity": "the energy of the whole removal from the bulk crystal, in eV", "methods_and_checks": ["A model of a step in thermal atomic layer etching. Materials and reagents are varied systematically, so this pair needn't be a known or workable etch. Each value is the energy of its equation's right side less the left, so a large positive one is a very unfavourable step. What isn't in square brackets is a gas. Each gas is the one written molecule, though some would condense or form dimers, as those of Al and Ga do strongly. Plane-wave PAW DFT, with no zero-point terms. Learned potentials proposed the structures, r²SCAN+rVV10 converged them, and any other method is a single point on those. RPBE has no dispersion term, so can put a state that dispersion binds, as it does a large adsorbed molecule, far too high. This sort missed our check against the temperatures at which chlorosilanes and TiCl₄ begin to etch fluoride powders, which tests only an order. Over 17 cases, the energy of an atom's whole removal from one flat face in r²SCAN+rVV10 put 28 of 38 like pairs (74%) in the measured order, where the mark was 75% and chance gives 50%. Those cases rest on seven slabs, and no other ligand or sort of surface was tested. With two or more ligands on the atom, one search alone can miss a far lower form. "], "members": [{"member": "1", "note": "[Pb's share of the crystal] + H(Me₂amd) → PbF(Me₂amd) + HF. Its own record lists a doubt.", "r²SCAN+rVV10": 2.64, "HSE06-D3(BJ)": 2.48, "rev-vdW-DF2": 2.39, "RPBE": 1.7, "ωB97M-V": 2.62}, {"member": "2", "note": "[Pb's share of the crystal] + 2 H(Me₂amd) → Pb(Me₂amd)₂ + 2 HF. Its own record lists a doubt.", "r²SCAN+rVV10": 3.05, "HSE06-D3(BJ)": 2.84, "rev-vdW-DF2": 2.81, "RPBE": 2.38, "ωB97M-V": 3.04}], "agreement": {"margin": 0.03, "all methods but RPBE": {"on_each_member's_sign": {"agree": 2, "disagree": 0}, "on_each_pair's_order": {"agree": 1, "disagree": 0}}, "all methods": {"on_each_member's_sign": {"agree": 2, "disagree": 0}, "on_each_pair's_order": {"agree": 1, "disagree": 0}}, "HSE06-D3(BJ) against r²SCAN+rVV10": {"on_each_member's_sign": {"agree": 2, "disagree": 0}, "on_each_pair's_order": {"agree": 1, "disagree": 0}, "mean_difference": -0.185, "mean_absolute_difference_as_percent_of_the_mean_size": 6.5, "mean_absolute_difference_in_changes_between_members_as_percent_of_their_mean_size": 12.2}, "rev-vdW-DF2 against r²SCAN+rVV10": {"on_each_member's_sign": {"agree": 2, "disagree": 0}, "on_each_pair's_order": {"agree": 1, "disagree": 0}, "mean_difference": -0.245, "mean_absolute_difference_as_percent_of_the_mean_size": 8.6, "mean_absolute_difference_in_changes_between_members_as_percent_of_their_mean_size": 2.4}, "ωB97M-V against r²SCAN+rVV10": {"on_each_member's_sign": {"agree": 2, "disagree": 0}, "on_each_pair's_order": {"agree": 1, "disagree": 0}, "mean_difference": -0.015, "mean_absolute_difference_as_percent_of_the_mean_size": 0.5, "mean_absolute_difference_in_changes_between_members_as_percent_of_their_mean_size": 2.4}, "RPBE against r²SCAN+rVV10": {"on_each_member's_sign": {"agree": 2, "disagree": 0}, "on_each_pair's_order": {"agree": 1, "disagree": 0}, "mean_difference": -0.805, "mean_absolute_difference_as_percent_of_the_mean_size": 28.3, "mean_absolute_difference_in_changes_between_members_as_percent_of_their_mean_size": 65.9}}}]}